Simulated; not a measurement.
{"formula": "WO2", "space_group": "P4_2/mnm", "property": "a calculation that gave no result", "of": {"calculation": "a search for hops corrected by DFT", "settings": {"ion": "O", "by": "interstitial", "directions": 3}}, "method": {"name": "a search for hops corrected by DFT, for the crystal as relaxed in r²SCAN+U (U = 3 eV on W)", "program": "UPET 0.3.1, and the DFT code"}, "notes": ["The remaining notes are on the crystal's structure and ground state.", "The magnetic orders were compared without spin–orbit coupling, which is strong on W, and can change which is lowest.", "r²SCAN+U can choose the wrong magnetic order, or give one to a crystal that really has none."], "caution": "The crystal's structure or ground state is in some doubt; see the notes after the results.", "structure": {"cell": {"a": 4.649, "c": 3.243}, "sites": [["W", "2a", 0, 0, 0], ["O", "4f", 0.3038, 0.3038, 0]], "relaxed_in": "r²SCAN+U (U = 3 eV on W)", "starting_structure": "a calculated one from the Materials Project"}, "ground_state": {"method": "r²SCAN+U", "program": "dft", "energy_above_hull_meV_per_atom": 0, "magnetic_order": "ferromagnetic"}, "notes_on_the_results": {"notes": ["No barrier is given for interstitial O in all three directions, since DFT didn't settle the saddle in 10 steps from the learned potential's structure. The search ran in the learned potential PET-OMat, in a supercell of 48 atoms that repeats every 9.2 Å, with the crystal's lattice held. The interstitial is neutral, since the crystal is a metal. As the potential relaxes it in this supercell, without DFT, the interstitial is a pair of O atoms 2.19 Å apart that share one O site. Energies are counted from the interstitial's lowest form, and the potential's values, in the same supercell, are in brackets. Those values, all of the potential's other figures below and the lengths of the hops come from structures that the potential relaxed and DFT didn't. The hop calculated in r²SCAN+U is one in which 3 atoms move together, by 1.89, 0.97 and 0.97 Å, with its saddle at 0.85 eV (0.31). DFT's steps broke off before they had settled the saddle at 0.85 eV, so that energy is only the last step's, and is no result. The potential's own energies, on structures that it relaxed and DFT didn't, give 0.31 eV in this supercell. Taken as they stand, DFT's give a path in all three directions at 0.85 eV. That figure comes from a run that broke down, so it is no result. In the supercell the potential has 0.33 eV for the saddle that limits its own easiest path, and on the same structures, with no atom moved, a second potential, MACE-MPA-0, has 0.11 eV.", "The remaining notes are on the crystal's structure and ground state.", "One compound that might be among its lowest competing phases, W₈O₂₁ (from the Materials Project, space group Pbam, with 116 atoms in its primitive cell), went uncalculated, so the energy above the hull may be too low.", "The lowest calculated mixture of competing phases rests on the fitted energy of W, with which that metal's compounds are usually off by 0.1 eV for each of its atoms, and seldom by over 0.3. Alloys and other metal-rich compounds of W are left out in r²SCAN+U, and one of them might lower the mixture.", "The gap depends on the magnetic order: on the k-points of the final runs in r²SCAN+U, an order with opposed spins at +19.4 meV per W has a gap of about 0.6 eV, where the given order has none.", "The crystal comes out as a metal with its U, which suits insulators: a U favours moments, and an order of charges or orbitals that would open a gap can be missed.", "A U works against bonds between atoms of Mo or W, and favours moments in their place: in our tests with r²SCAN, it removed the pairs of MoO₂'s measured structure, and took the real La₂Mo₂O₇ from 9 to 67 meV per atom above the hull. Here such atoms have moments and lie near enough to bond, so those moments, the structure and any gap may be false, and the crystal may seem more stable than it is."]}, "run_times": {"this_calculation": ["The learned potential PET-OMat, relaxations and nudged elastic bands for an interstitial's hops, then single points of the smaller cell in MACE-MPA-0 (49 atoms, at least 2 paths, minima and saddles relaxed again with 289 atoms): 3.0 min on 16 vCPUs (AMD EPYC).", "The learned potential PET-OMat, finite-difference Hessian to precondition DFT's steps, 2 runs (49 atoms): 30 to 32 s each on 4 vCPUs (AMD EPYC).", "r²SCAN+U single point, 14 runs (49 atoms, 5×5×5 k-mesh, spin-polarised): 3.9 to 5.8 min each on 16 vCPUs (AMD EPYC), summing to 67 min.", "Together these used 19 vCPU-hours."]}}